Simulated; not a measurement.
{"formula": "Sr2Rh3Ge", "space_group": "R-3m", "property": "orbital make-up of the electronic states", "method": {"name": "r²SCAN, with Löwdin's projections of the states", "program": "our DFT code", "known_error": "In our tests on 61 crystals, our DFT code and VASP agreed within 0.05 eV on a centre and 1 point on a share nine times in ten, but another choice of orbitals often changes a share by 10 to 60% of itself, and typically moves a centre by 0.1 eV, or by 0.3 for an early metal's d and 0.7 for a metal's p."}, "notes": ["Our DFT code projects the states on free atoms' orbitals, made orthogonal by Löwdin's method, and our own script averages over energy, so counts and shares are approximate.", "A shell's centre is the mean energy of the middle 80% of its filled states, over all its element's atoms, and its marks are the means around their 10% and 90% points. Its count includes its share of the bonds, so a formally empty shell has one too.", "Energies are from the Fermi level, and states are counted down to −12 eV, or −17 for Ge 4s and Ge 4p. A shell may have gaps between its marks, so its centre is a mean and needn't be a level. Weight in a distant band can pull a mark far out, and the centre too.", "Densities of states are of both spins, and are converged to about 5%, except beside narrow peaks and in dips. Those at the Fermi level are averaged over about 0.1 eV, so beside a steep edge they take in its tail.", "The rest of the states lies in shells that aren't named, such as most elements' outer s, or in no orbital, as between the atoms. Most metals' empty p shells aren't projected on, so their neighbours' counts and shares take in part of that weight.", "The empty d shell of Sr is projected on for the shares, and not for the counts.", "The d shell of Sr is wide enough to take in part of the neighbours' states, so its weight at the Fermi level can be too high."], "structure": {"cell": {"a": 5.68, "c": 12.229}, "sites": [["Sr", "6c", 0, 0, 0.3725], ["Rh", "9d", 0.5, 0, 0.5], ["Ge", "3a", 0, 0, 0]], "relaxed_in": "r²SCAN", "starting_structure": "a calculated one from the Alexandria database"}, "values": {"filled_shells": {"Rh 4d": {"electrons_per_atom": 8.6, "centre_eV": -1.96, "lower_mark_eV": -3.5, "upper_mark_eV": -0.7}, "Ge 4s": {"electrons_per_atom": 1.5, "centre_eV": -9.11, "lower_mark_eV": -9.6, "upper_mark_eV": -5.7}, "Ge 4p": {"electrons_per_atom": 3.1, "centre_eV": -3.18, "lower_mark_eV": -4.7, "upper_mark_eV": -0.9}}, "states_at_the_fermi_level_per_eV_per_atom": 0.49, "mean_states_per_eV_per_atom_in_ranges_from_the_fermi_level": {"−1.5 to 0 eV": 1.17, "−0.3 to 0 eV": 0.5, "0 to 0.3 eV": 0.45, "0 to 1.5 eV": 0.41}, "shares_at_the_fermi_level_percent": {"Rh 4d": 61, "Ge 4p": 15, "Sr 4d": 11, "Ge 4s": 1, "the rest": 12}, "states_at_the_fermi_level_per_eV_per_atom_of_its_element": {"Sr 4d": 0.16, "Rh 4d": 0.59, "Ge 4s": 0.027, "Ge 4p": 0.44}}, "ground_state": {"method": "r²SCAN", "program": "our DFT code", "energy_above_hull_meV_per_atom": 9, "magnetic_order": "none"}, "notes_on_the_results": {"notes": ["Within 1.5 eV of the Fermi level the density of states, per eV and atom and averaged over about 0.1 eV, is highest (1.93) at −0.80 eV. Within 1.5 eV of the Fermi level it is lowest (0.30) at +0.95 eV."]}, "run_times": {"this_property": ["Our DFT code, r²SCAN single point with density of states, 2 runs (6 atoms, 8×8×8 k-mesh, 15×15×15 k-mesh for the density of states): 13 to 15 s each on 16 vCPUs (AMD EPYC).", "Of these, the runs added for the analysis of the shells (methods run: r²SCAN) used 4.0 vCPU-minutes.", "Of these, the runs added for the analysis of the Fermi level (methods run: r²SCAN) used 3.5 vCPU-minutes.", "A calculation may also rest on runs that weren't added for it."]}}